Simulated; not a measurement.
{"formula": "MgMo3S4", "space_group": "P-1", "property": "band gap under pressure", "method": {"name": "r²SCAN, from cells of slightly less and more volume with the shape and atoms relaxed, at 0 K", "program": "dft", "known_error": "In our tests of r²SCAN on nine mostly stiff crystals without moments, the gap's dE/d ln V was on average 1.0 eV from the measured one and its dE/dP 7 meV per GPa, though a soft crystal's error per GPa can be many times that."}, "notes": ["The remaining notes are on the crystal's structure and ground state.", "The gap in r²SCAN is typically 20 to 30% too narrow, by our tests."], "caution": "Some of these results are doubtful; see the notes after them.", "values": {"gap_slope_with_pressure_meV_per_GPa": -11.5, "gap_slope_with_log_volume_eV": 1.05, "least_direct_gap_slope_with_log_volume_eV": 0.26, "hydrostatic_bulk_modulus_GPa": 91.5}, "structure": {"cell": {"a": 6.691, "b": 6.627, "c": 6.571, "alpha": 98.09, "beta": 90.94, "gamma": 100.07}, "sites": [["Mg", "2i", 0.1026, 0.291, -0.0169], ["Mo", "2i", 0.2359, 0.0313, 0.4164], ["Mo", "2i", 0.3962, 0.7282, 0.5411], ["Mo", "2i", 0.4562, 0.0957, 0.7694], ["S", "2i", 0.1128, 0.8767, 0.7312], ["S", "2i", 0.2101, 0.673, 0.2027], ["S", "2i", 0.2894, 0.3616, 0.636], ["S", "2i", 0.402, 0.2061, 0.1441]], "relaxed_in": "r²SCAN", "starting_structure": "a calculated one from the Materials Project"}, "ground_state": {"method": "r²SCAN", "program": "dft", "energy_above_hull_meV_per_atom": 0, "band_gap_eV": 1.34, "magnetic_order": "none"}, "notes_on_the_results": {"notes": ["With 2% less and more volume (steps of 0.02 in ln V), and the shape and atoms relaxed, the pressure changes by +1.94 and −1.72 GPa, which is a bulk modulus of 91.5 GPa. Each 1% of volume changes a by 0.32%, b by 0.41% and c by 0.27%, and the angles too.", "The r²SCAN gap changes by −22 meV when squeezed and by +20 meV when stretched, so dE/d ln V is 1.05 eV and dE/dP is −11.5 meV per GPa.", "The least direct gap changes by −7 meV when squeezed and by +3 meV when stretched, so its dE/d ln V is 0.26 eV and its dE/dP is −2.8 meV per GPa. The two sides differ, so that slope is rough.", "A slope of under 1 eV in the volume is within the method's error, so even its sign is unsure.", "The remaining notes are on the crystal's structure and ground state.", "The crystal's relaxation moved far from the starting structure."]}, "run_times": {"this_property": ["r²SCAN relaxation in a fixed cell, 9 runs (16 atoms, 144 k-points): from 24 s (3 steps) to 56 s (5 steps) on 16 vCPUs (AMD EPYC), summing to 5.3 min.", "r²SCAN single point with band energies, 3 runs (16 atoms, 36 k-points): from 8 s (bands at 73 k-points) to 11 s (bands at 87 k-points) on 16 vCPUs (AMD EPYC), summing to 28 s.", "Together these used 93 vCPU-minutes."]}}